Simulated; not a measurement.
{"formula": "SiC", "space_group": "F-43m", "property": "point defect", "of": {"defect": "W on Si's site"}, "method": {"name": "HSE06 supercell at one k-point, with the atoms relaxed from where r²SCAN left them after a search in PBEsol, and corrected for its size, with r²SCAN's changes of energy in a larger supercell of 144 atoms", "program": "VASP 6.6.1, with our DFT code for the band gap and the permittivities, and pydefect 0.10.1 for the correction", "known_error": "Twelve levels of V to Ni in five semiconductors, none an oxide or halide, lay 0.2 eV too near the valence band on average and up to 0.75; those tests had no larger supercell, no relaxation in the hybrid and no 4d or 5d guest. This method failed a later check on impurities of many sorts, though it would have passed without the cases in Ge. It missed 11 of 52 measured levels, and we allowed at most a fifth. With each missed one put at a band edge, it was off by 17% of the gap on average, and a guess of mid-gap by 24%. That leaves out 54 more, which it hadn't settled or hadn't been run for. Of the 33 in hosts other than Ge it missed 2, and was off by 9%, against that guess's 24%."}, "notes": ["Where W has a partly filled d or f shell, its levels are less sure, since its starting structures and spins come from semilocal functionals, and a hybrid too can misplace such a shell.", "Each charge's spin was chosen at a k-point that splits degenerate levels, and in PBEsol unless another came close there, so a higher one may be the true one. Only the nearest neighbours are listed, so longer bonds may be left out.", "Spin–orbit coupling is left out, though it is strong in the 5d shell of W, so any level or spin that involves that shell is less sure.", "The remaining notes are on the crystal's structure and ground state.", "The gap in r²SCAN is typically 20 to 30% too narrow, by our tests."], "caution": "Some of these results are doubtful; see the notes after them.", "values": {"host_band_gap_eV": 2.23, "stable_charges": [2, 1, 0], "transition_levels": [{"charges": "+2/+1", "above_valence_band_eV": 1.11, "below_conduction_band_eV": 1.12}, {"charges": "+1/0", "above_valence_band_eV": 1.77, "below_conduction_band_eV": 0.46}], "capture_of_a_carrier": {"charge_before": 2, "captures": "electron", "zero_phonon_line_eV": 1.12, "relaxation_energy_eV": 0.35, "mean_phonon_energy_meV": 102, "huang_rhys_factor": 3.4, "classical_barrier_to_nonradiative_capture_eV": 0.43, "emission_peak_if_radiative_eV": 0.77, "emission_width_at_300_K_eV": 0.45}}, "measured": ["Measured on SiC (4H, P63mc): defect level below the conduction band 1.45 eV (for W, deep donor (+/0), approximate optical photoionization threshold, photo-induced absorption threshold)."], "structure": {"cell": {"a": 4.356}, "sites": [["Si", "4a", 0, 0, 0], ["C", "4c", 0.25, 0.25, 0.25]], "relaxed_in": "r²SCAN", "starting_structure": "a measured one from the Crystallography Open Database"}, "ground_state": {"method": "r²SCAN", "program": "our DFT code", "energy_above_hull_meV_per_atom": 0, "magnetic_order": "none"}, "notes_on_the_results": {"notes": ["Charges from +2 to −2 were calculated, in a supercell of 72 atoms whose images lie 9.7 Å apart. There, at one mean-value k-point, away from Γ, VASP relaxed 19 defect structures with PBEsol, and then, with r²SCAN, the best at each charge that the defect held. A relaxation stops, often at its first step in the second functional, once it is predicted to gain under 4 meV more in the first or 8 meV in the second, and that gain is counted. One that runs out of steps may have up to 50 meV left. The size correction (after Kumagai and Oba) uses a static permittivity of 9.8.", "VASP then relaxed the perfect cell and five of the defect's structures in HSE06, on the same lattice. The perfect cell's atoms hardly moved. The valence-band top is the perfect cell's highest level, moved by r²SCAN's step from its k-point to the true top, and the gap of 2.2 eV is HSE06's by our DFT code.", "With r²SCAN, VASP also relaxed the states that are stable or nearly so in a larger supercell, of 144 atoms whose images lie 12.7 Å apart, and corrected them likewise. That changed their energies by −0.09 eV at +2, −0.01 eV at +1 and +0.03 eV at 0. HSE06 wasn't run in that cell, and its energies at those charges are given the same changes.", "As the Fermi level rises through the gap, the defect's charge goes from +2 to +1, then 0. (+2/+1) lies 1.11 eV above the valence-band top and 1.12 eV below the conduction-band bottom. (+1/0) lies 1.77 eV above the valence-band top and 0.46 eV below the conduction-band bottom. No negative state was found to be stable in the gap.", "Counting from the valence-band top, the study from r²SCAN's energies, in the same gap, has (+2/+1) at 1.29 eV; (+1/0) at 1.88 eV.", "At a charge of +2, it has 4 C at 1.95 Å, where Si had 4 C at 1.89 Å. At a charge of +1, with one unpaired electron and 83% of the atoms' spin on one W, it has 4 C at 1.99 Å, where Si had 4 C at 1.89 Å. At a charge of 0, with two unpaired electrons and 84% of the atoms' spin on one W, it has 4 C at 2.03 Å, where Si had 4 C at 1.89 Å.", "The defect's own relaxation in HSE06 gained 0.00 eV at +2, 0.01 eV at +1, 0.01 eV at 0, 0.01 eV at −1 and 0.01 eV at −2.", "At a charge of +2 the defect can capture an electron from the conduction-band bottom, which frees 1.12 eV. The atoms then move, by 0.6 amu^½ Å in mass-weighted distance, and give 0.35 eV to phonons, so the emission peaks at 0.77 eV. Of that relaxation, 0.11 eV is the correction for the cell's size, mostly for the ions' polarisation beyond it. The motion and its forces are only those within the cell. By the forces that set off that motion, the phonons' mean energy is 102 meV, and so the Huang–Rhys factor is 3.4. That makes the band 0.44 eV wide at half its height in the cold, and 0.45 eV at 300 K. The two states' parabolas cross 0.43 eV up, which is the classical barrier to capture without light. Any error in HSE06's gap passes into these energies. Stiff modes rule the phonons' mean energy, so the Huang–Rhys factor is a lower bound. This isn't the light of a transition within W's own d or f shells, which wasn't calculated. In our one test, HSE06 put the emission of C in GaN 0.6 eV too low.", "The functionals r²SCAN, HSE06 and DD-RSH-CAM agree that this defect can turn positive (a donor level), and that it is stable at a charge of +2, +1 and 0. A level counts here however deep it is, and needn't dope the crystal. Of the levels that can be compared, (+1/0) differs most: r²SCAN, HSE06 and DD-RSH-CAM put it 84%, 79% and 72% of the way up their gaps, and differ by 12% of the gap. These results aren't independent: each hybrid starts from r²SCAN's structures and spins and tries no other charge, and r²SCAN takes HSE06's band edges.", "Across a series of dopants on Si's site in this crystal, r²SCAN, HSE06 and DD-RSH-CAM mostly agree on the trend of the levels that all three give as values. Among 16 dopants, 63 pairs of those levels have the same charges and lie at least 5% of the gap apart in some functional, and all three put 58 of these pairs in the same order. That leaves out any level that one of them doesn't settle, on which they may agree less. On whether a dopant can turn positive, negative, both or neither anywhere in the gap, they agree for 14 of the 20 whose stable charges all three give."]}, "run_times": {"this_property": ["Our DFT code, r²SCAN single point (2 atoms, 432 k-points): 3 s on 4 vCPUs (AMD EPYC).", "Our DFT code, HSE06 single point with band energies (2 atoms, 432 k-points, bands at 1 k-point): 4 s on 16 vCPUs (AMD EPYC).", "Our DFT code, r²SCAN single point with band energies (2 atoms, 10×10×10 k-mesh, bands at 4 k-points): 3 s on 4 vCPUs (AMD EPYC).", "Our DFT code, r²SCAN DFPT Γ-point phonons, permittivity and Born charges with their ground state (2 atoms, 432 k-points, further k-points of its own for the field's response): 5 s on 4 vCPUs (AMD EPYC).", "pydefect, finite-size charge corrections, 27 runs: 2 to 3 s each on 4 vCPUs (AMD EPYC), summing to 70 s.", "Its runs, timed or not, include those on the perfect crystal, and the semilocal search for the defect's structures."]}}